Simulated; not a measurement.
{"formula": "CsRbMnCl4", "space_group": "P2_1/m", "property": "electric field gradients and quadrupole couplings", "method": {"name": "r²SCAN+U+rVV10 (U = 1.7 eV on Mn)", "program": "dft", "known_error": "In our tests on 74 crystals, none a known magnet or with a U, 83 quadrupole couplings lay typically 10% from the measured ones, but small ones can be far off, and in four salts with nearly degenerate d orbitals Fe's Mössbauer splittings were mostly 1.6 to 3 times too large."}, "notes": ["The gradients are for atoms at rest. Vzz is the tensor's principal value of largest size. A coupling is the size of eQVzz/h, for the isotope's tabulated quadrupole moment Q (Stone, IAEA, INDC(NDS)-0833, 2021). A site's number counts its element's sites in the structure's order.", "The gradients are those of the magnetic state, whose order, uneven filling of the orbitals or slight distortion can give a site a gradient or an asymmetry that the structure's symmetry forbids. Where it makes a site's atoms differ, the largest is given. An NQR line leaves out the hyperfine field of that order, which would split it.", "The remaining notes are on the crystal's structure and ground state.", "In our tests on five chlorides and bromides, the gap in r²SCAN with a U was up to 1.5 eV too narrow.", "r²SCAN+U+rVV10 can choose the wrong magnetic order, or give one to a crystal that really has none."], "caution": "Some of these results are doubtful; see the notes after them.", "values": {"sites": {"Cs": {"Vzz_1e21_V_per_m2": 2.46, "asymmetry": 0.89, "isotope": "133Cs", "quadrupole_coupling_size_MHz": 0.204, "highest_NQR_line_MHz": 0.04}, "Rb": {"Vzz_1e21_V_per_m2": -3.72, "asymmetry": 0.66, "isotope": "87Rb", "quadrupole_coupling_size_MHz": 12.0, "highest_NQR_line_MHz": 6.43}, "Mn": {"Vzz_1e21_V_per_m2": 1.65, "asymmetry": 0.74, "isotope": "55Mn", "quadrupole_coupling_size_MHz": 13.2, "highest_NQR_line_MHz": 3.64}, "Cl1": {"Vzz_1e21_V_per_m2": 5.55, "asymmetry": 0.01, "Vzz_axis": "towards a neighbouring Mn", "isotope": "35Cl", "quadrupole_coupling_size_MHz": 11.0, "highest_NQR_line_MHz": 5.48}, "Cl2": {"Vzz_1e21_V_per_m2": 6.58, "asymmetry": 0.19, "Vzz_axis": "towards a neighbouring Mn", "isotope": "35Cl", "quadrupole_coupling_size_MHz": 13.0, "highest_NQR_line_MHz": 6.54}, "Cl3": {"Vzz_1e21_V_per_m2": 5.71, "asymmetry": 0.22, "Vzz_axis": "towards a neighbouring Mn", "isotope": "35Cl", "quadrupole_coupling_size_MHz": 11.3, "highest_NQR_line_MHz": 5.68}}}, "structure": {"cell": {"a": 6.626, "b": 7.205, "c": 10.004, "beta": 112.37}, "sites": [["Cs", "2e", 0.1418, 0.25, 0.3992], ["Rb", "2e", 0.3106, 0.25, 0.977], ["Mn", "2e", 0.6716, 0.25, 0.7758], ["Cl", "2e", 0.8512, 0.25, 0.0328], ["Cl", "2e", 0.9157, 0.25, 0.6588], ["Cl", "4f", 0.5564, 0.489, 0.2798]], "relaxed_in": "r²SCAN+U+rVV10 (U = 1.7 eV on Mn)", "starting_structure": "a calculated one from the Alexandria database"}, "ground_state": {"method": "r²SCAN+U+rVV10", "program": "dft", "energy_above_hull_meV_per_atom": 38, "magnetic_order": "antiferromagnetic", "kind_of_order_is_decided_in_this_method": false}, "notes_on_the_results": {"notes": ["By Löwdin's projections, Cl1's p orbital along the axis of Vzz holds 1.81 electrons, and the two across it 1.93 each on average; Cl2's p orbital along the axis of Vzz holds 1.80 electrons, and the two across it 1.90 each on average; Cl3's p orbital along the axis of Vzz holds 1.82 electrons, and the two across it 1.90 each on average. These counts move charge from anions to cations, so they compare only between sites with like neighbours, and to about 0.03 electron. In our tests an imbalance of under 0.2 electron followed the gradient poorly.", "Where the asymmetry is near 1, Vzz's sign and axis say little.", "The remaining notes are on the crystal's structure and ground state.", "The crystal's relaxation moved far from the starting structure.", "The magnetic order is undecided, since the lowest states are too close to rank with confidence.", "The gap depends on the order: in r²SCAN+U+rVV10 and on the same k-points, another state, with a net moment of 5.0 μB per formula unit, has a gap that is 0.16 eV narrower."]}, "run_times": {"this_property": ["r²SCAN+U+rVV10 single point with electric field gradients (14 atoms, 90 k-points, spin-polarised): 60 s on 16 vCPUs (Intel Xeon).", "r²SCAN+U+rVV10 single point (14 atoms, 90 k-points, spin-polarised): 2.1 min on 16 vCPUs (Intel Xeon).", "Together these used 50 vCPU-minutes."]}}